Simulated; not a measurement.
{"formula": "Ni4GaAl", "space_group": "C2/m", "property": "orbital make-up of the electronic states", "method": {"name": "r²SCAN, with Löwdin's projections of the states", "program": "our DFT code", "known_error": "In our tests on 61 crystals, our DFT code and VASP agreed within 0.05 eV on a centre and 1 point on a share nine times in ten, but another choice of orbitals often changes a share by 10 to 60% of itself, and typically moves a centre by 0.1 eV, or by 0.3 for an early metal's d and 0.7 for a metal's p."}, "notes": ["Our DFT code projects the states on free atoms' orbitals, made orthogonal by Löwdin's method, and our own script averages over energy, so counts and shares are approximate.", "A shell's centre is the mean energy of the middle 80% of its filled states, over all its element's atoms, and its marks are the means around their 10% and 90% points. Its count includes its share of the bonds, so a formally empty shell has one too.", "Energies are from the Fermi level, and states are counted down to −12 eV, or −17 for Ga 4s, Ga 4p and Al 3p. A shell may have gaps between its marks, so its centre is a mean and needn't be a level. Weight in a distant band can pull a mark far out, and the centre too.", "Densities of states are of both spins, and are converged to about 5%, except beside narrow peaks and in dips. Those at the Fermi level are averaged over about 0.1 eV, so beside a steep edge they take in its tail.", "The rest of the states lies in shells that aren't named, such as most elements' outer s, or in no orbital, as between the atoms. Most metals' empty p shells aren't projected on, so their neighbours' counts and shares take in part of that weight."], "values": {"filled_shells": {"Ni 3d": {"electrons_per_atom": 8.9, "centre_eV": -1.84, "lower_mark_eV": -3.6, "upper_mark_eV": -0.5}, "Ga 4s": {"electrons_per_atom": 1.1, "centre_eV": -7.74, "lower_mark_eV": -10.5, "upper_mark_eV": -3.7}, "Ga 4p": {"electrons_per_atom": 2.5, "centre_eV": -4.47, "lower_mark_eV": -8.3, "upper_mark_eV": -1.5}, "Al 3p": {"electrons_per_atom": 2.5, "centre_eV": -4.33, "lower_mark_eV": -7.8, "upper_mark_eV": -1.5}}, "states_at_the_fermi_level_per_eV_per_atom": 0.55, "mean_states_per_eV_per_atom_in_ranges_from_the_fermi_level": {"−1.5 to 0 eV": 1.74, "−0.3 to 0 eV": 0.71, "0 to 0.3 eV": 0.48, "0 to 1.5 eV": 0.39}, "shares_at_the_fermi_level_percent": {"Ni 3d": 76, "Ga 4p": 7, "Al 3p": 6, "Ga 4s": 1, "the rest": 10}, "states_at_the_fermi_level_per_eV_per_atom_of_its_element": {"Ni 3d": 0.62, "Ga 4s": 0.048, "Ga 4p": 0.22, "Al 3p": 0.21}}, "structure": {"cell": {"a": 8.469, "b": 2.634, "c": 6.625, "beta": 113.02}, "sites": [["Ni", "4i", 0.3342, 0, 0.6671], ["Ni", "4i", 0.3363, 0, 0.1683], ["Ga", "2a", 0, 0, 0], ["Al", "2c", 0, 0, 0.5]], "relaxed_in": "r²SCAN", "starting_structure": "a calculated one from the Alexandria database"}, "ground_state": {"method": "r²SCAN", "program": "our DFT code", "energy_above_hull_meV_per_atom": 90, "magnetic_order": "none"}, "notes_on_the_results": {"notes": ["Within 1.5 eV of the Fermi level the density of states, per eV and atom and averaged over about 0.1 eV, is highest (2.77) at −0.55 eV. It stays above half of that from −2.12 to −0.33 eV, which reaches beyond those 1.5 eV. Within 1.5 eV of the Fermi level it is lowest (0.27) at the upper end of that range."]}, "run_times": {"this_property": ["Our DFT code, r²SCAN single point with density of states (6 atoms, 15×15×15 k-mesh, 27×27×27 k-mesh for the density of states): 1.8 min on 16 vCPUs (AMD EPYC)."]}}